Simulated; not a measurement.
{"formula": "YTiRu2", "space_group": "P4/mmm", "property": "relaxed structure and formation energy", "method": {"name": "r²SCAN", "program": "dft", "known_error": "On alloys and other crystals with few anions or none in our tests, it missed measured formation enthalpies by 0.05 eV per atom and volumes by 1.5% on average. Its competing phases and elements may have used any of our builds. Put on one zero, their energies agreed within 0.13 meV per atom in nine of ten, but about one magnetic run in fifty ended in another state."}, "notes": ["A learned potential took the relaxation's first steps, and DFT finished it. No distortion of lower symmetry was looked for, except any that an order of spins or orbitals brings, so the crystal may be unstable against one.", "The hull is built from a list of measured and predicted phases of these elements, in the same method. Most of those were relaxed by a learned potential and then loosely by DFT, which in a few left the potential's cell as it was.", "In our tests the cohesive energies of 22 transition metals missed by 0.4 eV per atom on average, and a compound carries its elements' errors in proportion.", "The states at the Fermi level are averaged over about 0.1 eV.", "The formation energy is relative to hcp Y (ferromagnetic in r²SCAN, unlike the real metal; the moments lower that metal by about 40 meV per Y atom), ω-Ti (lower in r²SCAN than its usual form) and hcp Ru."], "values": {"formation_energy_eV_per_atom": -0.508, "energy_above_hull_meV_per_atom": 74, "cohesive_energy_eV_per_atom": 5.86, "band_gap_eV": 0.0, "states_at_fermi_level_per_eV_per_atom": 0.4, "unenhanced_sommerfeld_coefficient_mJ_per_K2_per_mol_of_atoms": 0.95, "density_g_per_cm3": 8.35, "volume_Å3_per_atom": 16.84, "magnetic_order": "none", "dimensions_of_bonding": 3, "is_polar": false, "nearest_neighbours_Å": {"Ti–Ru": 2.68, "Y–Ru": 2.93}, "neighbours": {"Y": "8 Ru at 2.93 Å, 4 Y at 3.19 Å and 2 Ti at 3.31 Å", "Ti": "8 Ru at 2.68 Å, 4 Ti at 3.19 Å and 2 Y at 3.31 Å", "Ru": "4 Ti at 2.68 Å, 5 Ru (1 at 2.89 and 4 at 3.19 Å) and 4 Y at 2.93 Å"}, "lowest_mixture_of_other_formulas": [{"formula": "TiRu", "space_group": "Pm-3m", "share_of_atoms": 0.5, "formation_energy_eV_per_atom": -0.839, "structure_is_from": "the Materials Project"}, {"formula": "Y3Ru2", "space_group": "I4/mmm", "share_of_atoms": 0.312, "formation_energy_eV_per_atom": -0.331, "structure_is_by_analogy": true}, {"formula": "YRu2", "space_group": "P6_3/mmc", "share_of_atoms": 0.188, "formation_energy_eV_per_atom": -0.314, "structure_is_from": "the Materials Project"}], "energy_above_that_mixture_meV_per_atom": 74}, "structure": {"cell": {"a": 3.19, "c": 6.622}, "sites": [["Y", "1a", 0, 0, 0], ["Ti", "1b", 0, 0, 0.5], ["Ru", "2h", 0.5, 0.5, 0.2815]], "relaxed_in": "r²SCAN", "before_relaxation": {"source": "a calculated one from the Alexandria database", "space_group": "P4/mmm", "cell": {"a": 3.207, "c": 6.663}, "sites": [["Y", "1a", 0, 0, 0], ["Ti", "1b", 0, 0, 0.5], ["Ru", "2h", 0.5, 0.5, 0.2817]]}}, "notes_on_the_results": {"notes": ["Another structure of this formula, one built by analogy in space group Fm-3m, lies 74 meV per atom above the crystal.", "No lower state came from starting with parallel spins."]}, "run_times": {"relaxation_and_ground_state": ["The learned potential PET-MAD, first guess at the structure, which DFT may not use (4 atoms): 13 s on 4 vCPUs (AMD EPYC).", "r²SCAN single point, 4 runs (4 atoms): from 4 s (128 k-points, spin-polarised) to 7 s (486 k-points, spin-polarised, light settings) on 4 vCPUs, summing to 22 s.", "r²SCAN relaxation (4 atoms, 512 k-points, 5 steps): 9 s on 4 vCPUs (Intel Xeon).", "r²SCAN relaxation (4 atoms, 3,150 k-points, 5 steps): 11 s on 16 vCPUs (Intel Xeon).", "r²SCAN single point with band energies (4 atoms, 648 k-points, bands at 288 k-points): 7 s on 4 vCPUs (AMD EPYC).", "Together these used 6.3 vCPU-minutes."]}}